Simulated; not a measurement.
{"reaction": "SbEt3 → SbEt2 + Et", "what": "Loss of Et from triethylantimony as a radical, in the gas", "ligands": {"Et": "ethyl"}, "about": "Each species is calculated as one uncharged molecule in vacuum, in its lowest form found, whatever its form in a real solid, liquid or vapour. Molecules are chosen to fill series, and some have never been made.", "series": ["Loss of Et from MEt3 as a radical, in the gas", "Loss of X from SbX3 as a radical, in the gas", "Loss of Et from SbEtZ2 as a radical, in the gas", "Loss of Et from SbEtₙ as a radical, in the gas"], "method": {"program": "The DFT code, in Gaussian basis sets, with all electrons and scalar relativity (X2C).", "structures": "Shapes, conformers and spins were searched with the learned potential OrbMol-v2. The lowest few of each spin were then relaxed in PBE0-D3(BJ), which also gave the harmonic vibrations. That used x2c-TZVPPall on C and H, and the energies' basis on other atoms.", "energies": "Single points on those structures, each with a search for lower electronic states, in x2c-TZVPPall (quadruple zeta from K on) with added diffuse functions, and with no counterpoise correction. Open shells are unrestricted, and so is a singlet where that lowers it. Each species has the spin that is lowest in ωB97M-V, which is the main method. ωB97M(2) is a double hybrid.", "CCSD(T)": "On restricted Hartree–Fock orbitals, in x2c-TZVPPall, plus MP2's change on going to x2c-QZVPPall with added diffuse functions. Hf to Hg instead have cc-pwCVTZ-PP and cc-pwCVQZ-PP, with core potentials. The valence is correlated, with any shells just under it, and the rest is frozen. It isn't extrapolated to a complete basis.", "thermal_terms": "An ideal gas at 1 bar, of rigid rotors with PBE0-D3(BJ)'s unscaled harmonic vibrations. The entropy of modes under about 100 cm⁻¹ is damped by Grimme's formula. Only one conformer counts, so entropies and free energies of floppy molecules are rough. All the methods share these terms, and the spin–orbit shift.", "charges_and_bond_orders": "Intrinsic charges and spin populations come from the DFT code's own form of intrinsic atomic orbitals, and bond orders are Wiberg–Mayer indices in similar orbitals.", "spin_orbit_coupling": "Its shift is that of self-consistent two-component PBE0, in a triple-zeta basis with spin–orbit core potentials on heavy atoms. A light degenerate radical has its first-order lowering instead, and a free F, Cl or Br atom has its hydride's shift plus that lowering (an atom's from the DFT code's built-in PBE atom)."}, "check_against_measurements": "On 36 measured main-group bond enthalpies (nearly all to H, halogens or alkyls, and none of them to Ga or In), ωB97M-V is off by a mean of 10 kJ/mol (3.1%), and passes the marks that were set beforehand. Its changes between like molecules are 18% off, and 40 of the 40 clear ones have the right sign. The other methods' mean errors are PBE0-D3(BJ) 4.7% on 39, r²SCAN-D4 5.4% on 39, ωB97M(2) 3.3%, CCSD(T) 3.3% on 38. Cases that the two ωB97M functionals were probably fitted to don't count for those.", "check_of_the_search": "Of 139 random reactions that were searched again, with 2.5 times the effort and other random starts, 0 of 263 species and 2 of 32 saddles came out over 4 kJ/mol lower. The largest fall in a barrier was 41 kJ/mol (13%). The reaction enthalpies moved by a mean of 0.1 kJ/mol (0.04%). That leaves out 1 whose repeat hadn't ended.", "products_less_reactants": {"enthalpy_at_298_K_kJ_per_mol": {"ωB97M-V": 233.8, "PBE0-D3(BJ)": 226.9, "r²SCAN-D4": 210.2, "ωB97M(2)": 241.8, "CCSD(T)": 237.2}, "agreement": "The 5 values agree on its sign. They span 32 kJ/mol, or 14% of ωB97M-V's.", "its_parts_kJ_per_mol": {"ωB97M-V electronic energy": 248.1, "spin–orbit shift": -0.9, "PBE0-D3(BJ) zero-point energy": -16.9, "heating to 298 K": 3.5}, "PBE0-D3(BJ)_entropy_at_298_K_J_per_mol_K": 196, "ωB97M-V_Gibbs_energy_at_1_bar_kJ_per_mol": {"298 K": 175, "500 K": 135, "700 K": 94}, "D3(BJ)_dispersion's_part_of_PBE0's_value_kJ_per_mol": 14.4}, "the_broken_bond_in_PBE0-D3(BJ)": {"ligand": "Et", "distances_Å": {"Sb–C": 2.174}, "bond_order": 0.93, "relaxed_force_constant_N_per_m": 194, "ligand's_intrinsic_charge_e": -0.22, "ligand's_Bader_charge_e": -0.34, "electronic_energy_to_part_the_unrelaxed_fragments_kJ_per_mol": 275, "their_relaxation_afterwards_kJ_per_mol": {"the rest": -3, "the ligand": -32}}, "ceilings_on_the_rate": {"method": "A rough ceiling, as no path was searched: the equilibrium constant, times the rate at which the two products would rejoin if every collision of hard spheres 5 Å across did so, and at most kT/h. A barrier to rejoining, a change of spin or the need to line up makes the real rate lower, perhaps by powers of ten. It's the forward rate alone, in the high-pressure limit, so a small molecule at a reactor's pressure can be far slower, and a surface far faster. The rates aren't checked against measurements, and an error of 10 kJ/mol changes one 8-fold at 300 °C. The methods share their entropies, whose error can be tenfold too, and isn't in the spread.", "200 °C": {"log10_of_the_rate_per_s": {"ωB97M-V": -5.6, "PBE0-D3(BJ)": -4.8, "r²SCAN-D4": -3.0, "ωB97M(2)": -6.5, "CCSD(T)": -5.9}, "spread_across_methods_in_powers_of_ten": 3.5, "in_ωB97M-V": {"set_by": "the products' parting", "ΔH_kJ_per_mol": 233, "log10_of_the_prefactor_of_exp(−ΔH/RT)_per_s": 20.2}}, "300 °C": {"log10_of_the_rate_per_s": {"ωB97M-V": -1.1, "PBE0-D3(BJ)": -0.4, "r²SCAN-D4": 1.1, "ωB97M(2)": -1.8, "CCSD(T)": -1.4}, "spread_across_methods_in_powers_of_ten": 2.9, "in_ωB97M-V": {"set_by": "the products' parting", "ΔH_kJ_per_mol": 233, "log10_of_the_prefactor_of_exp(−ΔH/RT)_per_s": 20.1}}, "400 °C": {"log10_of_the_rate_per_s": {"ωB97M-V": 2.1, "PBE0-D3(BJ)": 2.6, "r²SCAN-D4": 3.9, "ωB97M(2)": 1.5, "CCSD(T)": 1.8}, "spread_across_methods_in_powers_of_ten": 2.5, "in_ωB97M-V": {"set_by": "the products' parting", "ΔH_kJ_per_mol": 232, "log10_of_the_prefactor_of_exp(−ΔH/RT)_per_s": 20.0}}}, "species": [{"species": "SbEt3", "name": "triethylantimony", "formula": "C6H15Sb", "spin": "singlet", "starts_relaxed": {"by the learned potential": 32, "by DFT, until clearly higher": 3}, "in_PBE0-D3(BJ)": {"bonds_to_the_centre": [{"ligand": "Et", "count": 3, "distances_Å": {"Sb–C": 2.174}, "bond_order": 0.93, "relaxed_force_constant_N_per_m": 194, "ligand's_intrinsic_charge_e": -0.22}], "angles_degrees": {"C–Sb–C": [95, 96]}, "centre's_charge_e": {"intrinsic": 0.68, "Bader": 1.02}, "dipole_moment_D": 0.92, "highest_filled_level_eV": -6.19, "orbital_gap_eV": 6.01, "zero_point_energy_kJ_per_mol": 513.4, "entropy_at_298_K_J_per_mol_K": 438, "strongest_harmonic_infrared_bands_[cm⁻¹,km/mol]": [[702, 26], [3035, 128], [3060, 37], [3099, 88], [3122, 88]], "atoms_Å": "Sb 0.000 0.000 0.000; C -0.941 1.373 2.676; C 0.142 0.469 2.118; H -1.935 0.936 2.557; H -0.952 2.346 2.181; H -0.795 1.555 3.744; H 0.158 -0.493 2.634; H 1.133 0.907 2.258; C -2.392 -1.748 0.888; C -2.103 -0.525 0.034; H -2.120 -1.581 1.933; H -3.453 -2.011 0.868; H -1.833 -2.621 0.543; H -2.399 -0.694 -1.004; H -2.655 0.348 0.389; C 0.866 2.944 -0.377; C -0.323 2.042 -0.656; H 1.773 2.577 -0.862; H 0.692 3.962 -0.737; H 1.075 3.011 0.694; H -1.226 2.408 -0.162; H -0.538 1.997 -1.726"}}, {"species": "SbEt2", "name": "diethylantimony", "formula": "C4H10Sb", "spin": "doublet", "⟨S²⟩_in_ωB97M-V": 0.754, "starts_relaxed": {"by the learned potential": 32, "by DFT, until clearly higher": 3}, "in_PBE0-D3(BJ)": {"bonds_to_the_centre": [{"ligand": "Et", "count": 2, "distances_Å": {"Sb–C": 2.174}, "bond_order": 0.95, "relaxed_force_constant_N_per_m": 190, "ligand's_intrinsic_charge_e": -0.21}], "angles_degrees": {"C–Sb–C": [95]}, "centre's_charge_e": {"intrinsic": 0.42, "Bader": 0.66}, "centre's_intrinsic_spin_population": 1.01, "dipole_moment_D": 1.04, "highest_filled_level_eV": -5.53, "orbital_gap_eV": 3.14, "zero_point_energy_kJ_per_mol": 340.7, "entropy_at_298_K_J_per_mol_K": 378, "strongest_harmonic_infrared_bands_[cm⁻¹,km/mol]": [[1212, 22], [3034, 84], [3059, 22], [3099, 49], [3124, 56]], "atoms_Å": "Sb 0.000 0.000 0.000; C 0.793 -2.736 1.272; C 0.680 -1.265 1.633; H -0.163 -3.142 0.935; H 1.119 -3.331 2.130; H 1.517 -2.900 0.470; H 1.640 -0.866 1.969; H -0.030 -1.112 2.448; C 2.971 -0.448 -0.844; C 1.560 -0.626 -1.378; H 3.176 0.595 -0.591; H 3.138 -1.040 0.058; H 3.717 -0.760 -1.580; H 1.408 -0.047 -2.291; H 1.363 -1.671 -1.629"}}, {"species": "Et", "name": "ethyl radical", "formula": "C2H5", "smiles": "[CH2]C", "spin": "doublet", "⟨S²⟩_in_ωB97M-V": 0.753}], "run_times": ["search over shapes, conformers and spins, with the learned potential OrbMol-v2, 3 runs (7 to 22 atoms): 14 to 162 s each on 4 vCPUs (AMD EPYC, Intel Xeon).", "PBE0-D3(BJ) relaxations and vibrations, in the DFT code, 2 runs (15 to 22 atoms): 150 to 186 s each on 8 vCPUs (AMD EPYC).", "single points in four functionals, with PBE0's charges and bond orders, in the DFT code, 2 runs (15 to 22 atoms): 57 to 86 s each on 8 vCPUs (AMD EPYC).", "PBE0-D3(BJ) relaxations and vibrations, in the DFT code (7 atoms): 20 s on 4 vCPUs (AMD EPYC).", "single points in four functionals, with PBE0's charges and bond orders, in the DFT code (7 atoms): 19 s on 4 vCPUs (AMD EPYC).", "PBE0 single points without and with spin–orbit coupling, in the DFT code (22 atoms): 10 s on 8 vCPUs (AMD EPYC).", "CCSD(T) in a triple-zeta basis, and MP2 in a quadruple-zeta one, in the DFT code (22 atoms): 210 s on 32 vCPUs (AMD EPYC).", "PBE0 single points without and with spin–orbit coupling, in the DFT code, 2 runs (7 to 15 atoms): 6 to 32 s each on 4 vCPUs (AMD EPYC).", "CCSD(T) in a triple-zeta basis, and MP2 in a quadruple-zeta one, in the DFT code (15 atoms): 320 s on 16 vCPUs (AMD EPYC).", "CCSD(T) in a triple-zeta basis, and MP2 in a quadruple-zeta one, in the DFT code (7 atoms): 9 s on 4 vCPUs (AMD EPYC).", "PBE0-D3(BJ) single points of the two unrelaxed fragments, in the DFT code (15 atoms): 6 s on 8 vCPUs (AMD EPYC)."]}